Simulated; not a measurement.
{"formula": "Sc3Rh5B2", "space_group": "P4/mbm", "property": "surface energy and work function", "of": {"face": "(2 1 0)", "terminations": ["Sc2Rh (out of Sc3Rh3), with Sc at 0.75 Å beneath it as cut", "ScRh2 (out of Sc3Rh3), with Sc at 0.75 Å beneath it as cut"]}, "method": {"name": "r²SCAN on a slab", "program": "dft", "known_error": "In our r²SCAN tests, work functions were 0.2 eV too low on average and up to 0.7 (37 faces of 16 crystals), and five elements' mean surface energies within 21% of measurement; compounds' are untested."}, "notes": ["The surface stress is rough: in our test on one face of a metal, it went from 0.8 to 1.9 N/m with the mesh and the thickness.", "The cut isn't flat, but goes round some atoms.", "The cut breaks 33.7 Sc–Rh (2.70 to 2.95 Å), 12.3 Rh–Rh (2.70 to 3.13 Å), 9.2 Sc–Sc (3.49 Å), 6.1 Sc–B (2.71 to 2.85 Å) and 3.1 Rh–B (2.25 Å) bonds per nm², for the two new faces together.", "The slab's two sides differ, so its energy and stress are their means, and any pair of numbers is in the order of the terminations.", "The slab is bare and stoichiometric. A learned potential (PET-OMat) chose its cut and starting positions, from which r²SCAN relaxed it, with its middle held. A reconstruction may have been missed, and no other thickness was tried."], "structure": {"cell": {"a": 9.447, "c": 3.091}, "sites": [["Sc", "2a", 0, 0, 0], ["Sc", "4g", 0.1747, 0.6747, 0], ["Rh", "2c", 0, 0.5, 0.5], ["Rh", "8j", 0.0714, 0.2231, 0.5], ["B", "4g", 0.3772, 0.8772, 0]], "relaxed_in": "r²SCAN", "starting_structure": "a measured one from the Crystallography Open Database", "slab": {"atoms": 60, "thickness_A": 12.7, "surface_cell": {"a": 3.09, "b": 21.12, "gamma": 90.0}}}, "values": {"mean_surface_energy_J_per_m2": 2.27, "work_function_eV": [3.64, 4.05], "mean_tensile_surface_stress_averaged_over_directions_N_per_m": 1.9, "outer_atoms_move_out_from_slab_middle_A": [{"Sc": {"least": -0.19, "greatest": -0.05}, "Rh": -0.01}, {"Rh": {"least": -0.12, "greatest": -0.01}, "Sc": -0.25}]}, "ground_state": {"method": "r²SCAN", "program": "dft", "energy_above_hull_meV_per_atom": 0, "magnetic_order": "none"}, "notes_on_the_results": {"notes": ["Another cut of this face gives 2.26 J/m², as the mean of its two sides."]}, "run_times": {"this_property": ["The learned potential PET-OMat, first guess at the structure, which DFT may not use (20 atoms): 12 s on 4 vCPUs (AMD EPYC).", "The learned potential PET-OMat, screening and relaxations of candidate slabs, 4 runs (at most 112 atoms): from 52 s (1 face) to 2.2 min (9 faces) on 16 vCPUs, summing to 5.2 min.", "r²SCAN relaxation in a fixed cell, 5 runs (cell with vacuum): from 68 s (40 atoms, 36 k-points, 5 steps) to 3.2 min (60 atoms, 24 k-points, 6 steps) on 16 vCPUs, summing to 11 min.", "r²SCAN single point, 7 runs: from 25 s (20 atoms, 756 k-points) to 3.4 min (40 atoms, 108 k-points, cell with vacuum) on 16 vCPUs, summing to 12 min.", "r²SCAN single point (20 atoms, 900 k-points): 45 s on 4 vCPUs (Intel Xeon 6975P-C).", "r²SCAN single point (40 atoms, 90 k-points, cell with vacuum): 86 s on 16 vCPUs (AMD EPYC).", "r²SCAN relaxation in a fixed cell (40 atoms, 36 k-points, cell with vacuum, 5 steps): 5 s on one H100 GPU.", "Together these used 7.8 vCPU-hours and 5 s of an H100.", "These runs were for 6 cuts of its faces together."]}}